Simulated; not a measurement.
{"formula": "K2ZrO3", "space_group": "Pnma", "property": "Seebeck coefficient against doping and temperature", "of": {"carriers": "electrons"}, "method": {"name": "Boltzmann equation at a constant relaxation time, on r²SCAN's bands with spin–orbit coupling", "program": "The DFT code and BoltzTraP2 26.3.1", "known_error": "In our only tests with gaps over 1 eV in r²SCAN, on three oxides and TiCoSb, whose gaps reach 2.2 eV, it fell short of all 14 measured coefficients, typically by a third. Our checks add no k-points between the lines that a note describes, so a value can occasionally be off by several times what they show, above all where many bands cross near an edge, as in a supercell."}, "notes": ["Each mass is that of one parabolic band with as many electrons and the same conductivity or Seebeck coefficient.", "The values without an axis are for grains of all orientations side by side.", "While one sign of carrier conducts, the coefficient depends on how the relaxation time changes with energy, and not on its length. The second set of values has scattering in proportion to the density of states, which in doped crystals missed measurements by more, nearly always falling short, and sometimes had the wrong sign.", "The highest power factor is sought among the dopings of 10¹⁷ to 10²¹ per cm³ that give the coefficient the carriers' own sign, and leave the Fermi level within 0.5 eV of the gap.", "Doping only moves the Fermi level in the static crystal's bands, which is crude at 10²¹ per cm³. Phonon drag and polarons are left out, and whether the crystal can be so doped or so heated isn't calculated.", "The remaining notes are on the crystal's structure and ground state.", "The gap in r²SCAN is typically 20 to 30% too narrow, by our tests."], "structure": {"cell": {"a": 5.882, "b": 10.449, "c": 6.955}, "sites": [["K", "8d", 0.2337, 0.0857, 0.1135], ["Zr", "4c", 0.2774, 0.25, 0.6585], ["O", "4c", 0.3419, 0.25, 0.3899], ["O", "8d", 0.0149, 0.1214, 0.7293]], "relaxed_in": "r²SCAN", "starting_structure": "a measured one from the Crystallography Open Database"}, "values": {"net_doping_per_cm3": [1e+18, 1e+19, 1e+20, 1e+21], "seebeck_coefficient_microvolt_per_K": {"300 K": [-414, -223, -74, null], "600 K": [-505, -309, -133, -47], "900 K": [-561, -364, -179, -69]}, "seebeck_coefficient_with_scattering_by_density_of_states_microvolt_per_K": {"300 K": [-370, -182, -49, null], "600 K": [-457, -263, -93, 38], "900 K": [-506, -309, -125, 29]}, "seebeck_coefficient_by_axis_microvolt_per_K": {"a": {"300 K": [-415, -223, -74, null], "600 K": [-506, -310, -134, -72], "900 K": [-566, -370, -188, -102]}, "b": {"300 K": [null, null, -73, null], "600 K": [-504, -308, -131, -35], "900 K": [-558, -361, -176, -52]}, "c": {"300 K": [-415, -223, -74, null], "600 K": [-505, -309, -132, -26], "900 K": [-558, -360, -174, -40]}}, "conductivity_over_relaxation_time_1e18_per_ohm_m_s": {"300 K": [0.051, 0.51, 5.0, null], "600 K": [0.05, 0.5, 4.9, 33], "900 K": [0.048, 0.48, 4.6, 30]}, "conductivity_over_relaxation_time_by_axis_1e18_per_ohm_m_s": {"a": {"300 K": [0.05, 0.5, 4.8, null], "600 K": [0.049, 0.49, 4.7, 39], "900 K": [0.047, 0.47, 4.6, 38]}, "b": {"300 K": [null, null, 4.9, null], "600 K": [0.05, 0.5, 4.8, 31], "900 K": [0.048, 0.47, 4.6, 28]}, "c": {"300 K": [0.052, 0.52, 5.1, null], "600 K": [0.051, 0.51, 5.0, 29], "900 K": [0.049, 0.49, 4.7, 26]}}, "fermi_level_above_the_conduction_band_bottom_eV": {"300 K": [-0.06, 0.01, 0.14, null], "600 K": [-0.17, -0.05, 0.12, 0.49], "900 K": [-0.31, -0.13, 0.09, 0.46]}, "conductivity_mass_in_electron_masses": {"300 K": [0.55, 0.55, 0.57, null], "600 K": [0.56, 0.56, 0.58, 0.86], "900 K": [0.59, 0.59, 0.61, 0.93]}, "seebeck_mass_in_electron_masses": {"300 K": [0.54, 0.54, 0.55, null], "600 K": [0.55, 0.55, 0.55, 0.78], "900 K": [0.56, 0.56, 0.58, 0.79]}, "highest_power_factor_over_relaxation_time_1e10_W_per_m_K2_s": {"300 K": 3.1, "600 K": 8.6, "900 K": 16}, "doping_at_that_power_factor_per_cm3": {"300 K": 3e+19, "600 K": 1e+20, "900 K": 2e+20}, "seebeck_coefficient_at_that_power_factor_microvolt_per_K": {"300 K": -133, "600 K": -133, "900 K": -123}, "gap_of_these_bands_eV": 4.37}, "ground_state": {"method": "r²SCAN", "program": "dft", "energy_above_hull_meV_per_atom": 0, "magnetic_order": "none"}, "notes_on_the_results": {"notes": ["The bands have a gap of 4.37 eV, against a gap of 4.38 eV without spin–orbit coupling.", "Within 0.3 eV of their bottom, the conduction bands have minima at Γ (one valley).", "The sums count the calculated bands' states within 1.2 eV of the band edges, with BoltzTraP2's limit on the Fermi function's argument (fd._FD_XMAX) set to 60. For the second set, our script finds the mean squared velocity at each energy in bins of 0.005 meV, on up to eight randomly shifted k-meshes.", "BoltzTraP2 interpolated the bands from 205 k-points that symmetry leaves distinct, and misses further points near the edges by about 1 meV. The crystal's lattice planes lie up to 10.4 Å apart, so each k-point near a band edge was put on a line of 12 across the zone, at right angles to those planes. As a check, the sums were repeated with lines of half as many, and with a Fourier series that is smoother from one line to the next, each time with other random shifts. That changes the given tables of Seebeck coefficients and conductivities by 4% or less, with a coefficient's size taken as at least 86 μV/K and at most 500. Any that it changes by over 5%, or doesn't give, is null, as is an axis's coefficient wherever its conductivity is. So is any mass or power factor that rests on one, or itself changes by over 10%, or whose best doping isn't settled.", "A Seebeck coefficient is also null where the Fermi level would lie over 0.5 eV beyond the gap, which wasn't calculated."]}, "run_times": {"this_property": ["r²SCAN+SOC single point with band energies, 3 runs (24 atoms, 24 k-points): from 28 s (bands at 27 k-points) to 37 s (bands at 51 k-points) on 16 vCPUs, summing to 94 s.", "r²SCAN+SOC single point with band energies (24 atoms, 24 k-points, bands at 133 k-points): 76 s on 16 vCPUs (Intel Xeon).", "BoltzTraP2, band interpolation and Boltzmann transport, 3 runs (24 atoms, 24 bands): from 43 s (147 irreducible k-points) to 52 s (205 irreducible k-points) on 4 vCPUs (Intel Xeon), summing to 2.3 min.", "BoltzTraP2, band interpolation and search for valleys (24 atoms, 24 bands, 78 irreducible k-points): 2 s on 4 vCPUs (Intel Xeon).", "Together these used 55 vCPU-minutes."]}}